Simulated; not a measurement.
{"formula": "Fe2Al3", "space_group": "I4/mmm", "property": "optical response and colour of a metal", "method": {"name": "r²SCAN", "program": "dft", "known_error": "In our tests on 21 metals, its reflectance near 633 nm missed the measured one by 4 percentage points in the median, but by 19 to 28 in copper, TiN and AuAl₂, and in an earlier test by 38 in VN."}, "notes": ["The spectrum is that of independent particles, without local fields or spin–orbit coupling. The free electrons' damping isn't calculated, but taken as 0.1 eV. The transitions between bands are smeared by 0.1 eV, and their lifetimes, which would smooth peaks and dips, are left out.", "A reflectance is a flat surface's at normal incidence, and the colour is that of its mirror reflection in daylight. They and ε are means over polarisations. The film is free-standing and has that mean ε, and the sunlight is AM1.5G. The sphere is far smaller than the wavelength, and a value for a range is a mean over photon energy.", "These are the figures of the magnetic order that is given, and can change much with that order. The plasma energy and colour can be far off if the moments are false.", "The lowest plasmon is taken as the first energy at which ε₁ rises through zero with an ε₂ under 2, or under 5 if that zero is sharp. The strongest peak of energy loss can lie far higher. Over 8 eV ε₁ often grazes zero, so the plasmon can be many eV wide, and another zero could have counted. Its energy hasn't been tested against measurement.", "The remaining notes are on the crystal's structure and ground state.", "r²SCAN puts the magnetic metals Cr, Fe and Co too low in energy beside many of their compounds, so one that has been made can seem unstable, most of all where that element is among its competing phases.", "r²SCAN can give a metal moments that are too large, or that the real one lacks, and can choose the wrong order."], "structure": {"cell": {"a": 2.956, "c": 14.215}, "sites": [["Fe", "4e", 0, 0, 0.3987], ["Al", "2a", 0, 0, 0], ["Al", "4e", 0, 0, 0.1894]], "relaxed_in": "r²SCAN", "starting_structure": "a calculated one from the Alexandria database"}, "values": {"unscreened_plasma_energy_of_free_electrons_eV": 2.93, "polarisation_of_plasmon_and_onset": "across c", "lowest_plasmon_eV": 19.98, "interband_onset_eV": null, "reflectance_percent": {"450 nm": 40, "550 nm": 44, "633 nm": 45, "650 nm": 45}, "permittivity_at_633_nm": {"ε1": 7.2, "ε2": 17}, "interband_ε2": {"0.5 eV": 25, "0.75 eV": 17, "1 eV": 15, "1.25 eV": 14, "1.5 eV": 21, "2 eV": 16, "3 eV": 13, "5 eV": 15}, "colour_CIELAB": {"L*": 72, "a*": -2, "b*": 4, "C*": 4}, "sunlight_absorbed_by_an_opaque_piece_percent": 53, "daylight_through_a_10_nm_film_percent": 28, "width_of_hyperbolic_range_eV": null, "absorption_of_a_small_sphere_in_water_um2_per_um3": {"400 to 700 nm": 12, "700 to 1350 nm": 4.5}, "mean_interband_ε2_from_800_to_2500_nm": 17}, "ground_state": {"method": "r²SCAN", "program": "dft", "energy_above_hull_meV_per_atom": 56, "magnetic_order": "antiferromagnetic"}, "notes_on_the_results": {"notes": ["The free electrons' plasma energy is 2.93 eV (3.4 across c and 1.7 along c). The plasmon is given for light polarised across c, where the crystal conducts best. That polarisation's ε₁ first rises through zero at 0.81 eV, but with an ε₂ of 16 that is too damped to count as a plasmon. The lowest zero that is sharp, or has little loss, is the plasmon at 19.98 eV.", "Up to 8 eV, the mean ε₂ of the transitions between bands has local peaks of 25 at 1.6 eV and 15 at 5.0 eV. For light polarised across c, the ε₂ of the transitions between bands is already over 1 at 0.3 eV, the lowest energy that is looked at, so no onset is given. A clear window, in which it stays under 1 just above the plasmon, is looked for only where the plasmon lies under 5 eV.", "At 633 nm, by axis, ε is 7.5 + 14i across c and 6.8 + 22i along c. Depending on the polarisation, it reflects 42% across c and 51% along c, a contrast of 10 points by the unrounded values.", "The absorption of a small sphere of it in water has no strong, clear peak between 0.5 and 5 eV, but rises to 31 μm² per μm³ by 5 eV. The sphere's plasmon needs ε₁ near −3.5 and a small ε₂.", "From 0.3 eV, the lowest energy that is looked at, to 0.81 eV, ε₁ is negative for one polarisation and positive for another, and that is the widest of several such stretches. But to count as hyperbolic it has to be larger in size than ε₂ in both, and no such range is 0.05 eV wide. Within that stretch it comes nearest at 0.69 eV, where ε is −7.4 + 18i across c and 17 + 27i along c.", "The order of its spins splits polarisations that the structure makes alike, so its contrast between polarisations and any hyperbolic range may owe something to that order, and aren't given as values."]}, "run_times": {"this_property": ["r²SCAN single point with independent-particle optics (10 atoms, 768 k-points, 60 empty bands, spin-polarised): 16 min on 16 vCPUs (AMD EPYC)."]}}